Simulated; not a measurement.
{"property": "adsorption energy", "adsorbate": "CHF3", "adsorbate_name": "trifluoromethane", "adsorbate_formula": "CHF3", "surface": "Ru(0001), with a full layer of H in fcc hollows", "series": ["Adsorption of the fluoromethanes on Ru(0001), with a full layer of H in fcc hollows, changing the number of F", "Adsorption of compounds of C on Ru(0001), with a full layer of H in fcc hollows, changing the ligands", "Adsorption of CHF3 on Ru(0001), changing how the surface is ended"], "definition": "The energy of the slab with one adsorbate, less those of the relaxed clean slab and the free adsorbate, so that a negative one means binding. It has no zero-point, thermal or spin–orbit term.", "method": "Plane-wave PAW DFT, with a dipole correction and Gaussian smearing of 0.2 eV, extrapolated to none. r²SCAN+rVV10 relaxed the slabs at a cutoff of 570 eV with a shifted 2×2 mesh, and their energies are single points with a shifted 3×3 mesh. rev-vdW-DF2 and vdW-DF2 each relaxed the lowest structure and its references again, with no search of its own (so a looser form may be lower in it) and with the slab scaled to its own lattice, at 510 eV (570 for vdW-DF2). The free adsorbate is in a box, at Γ with 0.01 eV of smearing. The DFT code's cutoffs are the middle of a smooth edge, and its single points have its search for lower electronic states. The slab's runs have no spin.", "slab": "The slab was cut from the bulk crystal, with 4 atomic layers. The lowest 2 are held at the bulk's places. Its cell has 64 Ru and 16 H, and one adsorbate on one side, which is 0.99 per nm².", "search": "The learned potential PET-MAD with D3 and another learned potential proposed poses from 208 starts and 48 further moves. DFT took a few steps in 10 trials, and went on to relax 4. The search was for the whole molecule, and didn't look for its reactions, whose products may lie much lower. Starts were put in contact, so a barrier may lie between the gas and a structure here.", "known_errors": "This sort of face wasn't checked against measurements. On others r²SCAN+rVV10 mostly bound small adsorbates too strongly, with mean errors of 23% for atoms, radicals and CO on bare metals, 31% for other molecules there and 41% on bare conducting compounds. Against the RPA on its own structures, on Cu, Ru, Mo and TiN, r²SCAN+rVV10 bound molecules more strongly by 0.42 eV on average (44%, in 38 cases), and atoms and radicals by 0.45 eV (12%, in 17). rev-vdW-DF2 did so by 21% and 13%. In 70 random cases, two searches that were at least as thorough as this one differed by over 0.05 eV in five (by up to 1.2 eV, or about 50%), and in a sixth only one of them found a minimum with the molecule whole. So a lower structure is missed in a few per cent or more. In 25 cases, 1.3 to 2 times the area moved the energy by 0.02 eV on average (1%), and 0.19 at most. On ten metallic faces two more held layers moved CO's and O's energies by 0.06 eV on average (2%), and by 0.13 at most.", "adsorption_energy_eV": {"r²SCAN+rVV10": -0.23, "rev-vdW-DF2": -0.17, "vdW-DF2": -0.18}, "agreement": "The 3 functionals agree on the sign. They span 0.06 eV, or 26% of r²SCAN+rVV10's value.", "in_r²SCAN+rVV10": {"geometry": {"about": "A bond here is a distance within 0.4 Å of the sum of two covalent radii, or 0.3 Å with H.", "binding": "No atom of it is within bonding distance of the surface, and it has no ordinary hydrogen bond.", "pair_that_comes_nearest_to_a_bond_ang": {"adsorbate H to surface Ru": 3.27}, "height_of_its_lowest_F_over_the_outermost_Ru_ang": 3.58, "its_most_changed_bonds_free_and_adsorbed_ang": {"C–F": [[1.338, 1.341], [1.338, 1.336], [1.339, 1.341]], "C–H": [[1.091, 1.093]]}, "largest_move_in_the_slab_but_for_H_ang": {"Ru": 0.0}, "shortest_distance_to_its_periodic_images_ang": 8.62}, "parts_of_the_energy_eV": {"straining_the_slab": 0.0, "straining_the_adsorbate": 0.0, "joining_the_two_in_those_shapes": -0.23}, "rVV10's_term_within_the_whole_eV": -0.17, "bader_charges_e": {"net_on_the_adsorbate's_atoms": -0.03}, "dipole_of_the_free_adsorbate_debye": 1.56, "work_function_clean_and_covered_eV": [5.08, 5.34], "d_band_centre_of_the_clean_site_from_the_fermi_level_eV": {"Ru": -1.82}, "vibrations": {"about": "Harmonic and unscaled. The slab is fixed. Modes against the surface are rough, and those under 100 cm⁻¹ aren't listed.", "free_per_cm": [3102, 1376, 1375, 1133, 1128, 1125, 696, 503, 503], "adsorbed_per_cm": [3085, 1372, 1369, 1137, 1117, 1106, 694, 503, 502], "change_of_zero_point_energy_on_adsorption_eV": 0.01}, "structure": {"about": "In Å, from the slab's nearest atom, with z along the outward normal.", "cell_ang": [[10.788, 0.0, 0.0], [-5.394, 9.343, 0.0], [0.0, 0.0, 24.0]], "adsorbate": ["C 1.32 -0.65 2.81", "H 1.32 0.26 2.21", "F 0.24 -1.40 2.55", "F 1.32 -0.35 4.12", "F 2.41 -1.39 2.55"], "nearest_atoms_of_the_slab": ["H 0.00 0.00 0.00", "H 2.69 0.00 0.00", "H 1.35 -2.35 0.00", "H 1.35 2.32 0.01", "H -1.35 -2.35 0.01", "H 4.05 -2.35 0.01", "Ru 1.34 0.77 -1.03", "Ru -0.01 -1.57 -1.03", "Ru 2.69 -1.57 -1.03", "H -1.35 2.33 0.01"]}}, "as_the_other_functionals_relaxed_it": {"rev-vdW-DF2": {"lattice_longer_by_percent": 0.5, "distance_from_its_H_to_Ru_ang": 3.35}, "vdW-DF2": {"lattice_longer_by_percent": 3.6, "distance_from_its_H_to_Ru_ang": 3.48}}, "orbital_levels_from_the_vacuum_eV": {"about": "An empty level within 1.2 eV of the vacuum is left out.", "r²SCAN+rVV10": {"free_adsorbate": {"highest_filled": -9.95}}}, "runs_below": "They are those on the slab with its adsorbate, and any that ran out of memory. The references' had like inputs, and are left out with their warnings. The first steps were stopped after six on purpose, which the DFT code can call a failure.", "run_times": ["relaxations with a learned potential, and not DFT (85 atoms): 22 s on one shared H100.", "search for poses with the learned potential PET-MAD-S 1.6.0 and D3 (85 atoms): 817 s on 16 vCPUs (Intel Xeon).", "r²SCAN+rVV10 first steps from several poses in the DFT code, 3 runs (85 atoms): 646 to 1,007 s each on 8 vCPUs (AMD EPYC, Intel Xeon).", "r²SCAN+rVV10 relaxation, 3 runs (85 atoms): 68 to 282 s each on 8 vCPUs (AMD EPYC, Intel Xeon).", "r²SCAN+rVV10 forces at displaced structures, for vibrations, in the DFT code (85 atoms): 1,390 s on 8 vCPUs (AMD EPYC).", "r²SCAN+rVV10 single point, 3 runs (85 atoms): 370 to 756 s each on 8 vCPUs (AMD EPYC, Intel Xeon).", "rev-vdW-DF2 relaxation (85 atoms): 95 s on 8 vCPUs (AMD EPYC).", "rev-vdW-DF2 single point (85 atoms): 82 s on 8 vCPUs (AMD EPYC).", "vdW-DF2 relaxation (85 atoms): 398 s on 8 vCPUs (Intel Xeon).", "vdW-DF2 single point (85 atoms): 230 s on 8 vCPUs (Intel Xeon)."]}